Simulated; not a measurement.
{"formula": "ZnC8O4F4·4H2O", "space_group": "P-1", "property": "refractive index and optical absorption", "method": {"name": "r²SCAN+rVV10 by independent particles, moved to HSE06's gap, without excitons, local fields, phonons or spin–orbit coupling", "program": "dft", "known_error": "In our tests on 54 crystals with direct gaps over 1.2 eV, it missed the refractive index measured below the gap by 3% on average, while Abbe numbers were about a quarter too high, and absorption near the edge was often only half the measured."}, "notes": ["Local fields would lower the index and the absorption most for light polarised perpendicular to its chains.", "Coordinates of k are in the reciprocal axes of the conventional cell.", "The remaining notes are on the crystal's structure and ground state.", "The gap in r²SCAN+rVV10 is typically 20 to 30% too narrow, by our tests."], "values": {"refractive_index_at_long_wavelengths": 1.68, "electronic_permittivity": 2.81, "refractive_index_at_589_nm": 1.71, "refractive_index_at_589_nm_by_polarisation": {"at 44° from a": 1.51, "at 9° from b": 1.78, "at 42° from c": 1.82}, "birefringence_at_long_wavelengths": 0.282, "birefringence_at_589_nm": 0.318, "abbe_number": 26, "onset_of_direct_absorption_at_1_per_μm_eV": 4.45, "onset_above_band_gap_eV": 0.0, "onset_of_direct_absorption_at_10_per_μm_eV": 4.53, "direct_absorption_at_589_nm_per_μm": 0, "efficiency_of_an_ideal_solar_cell_0.5_μm_thick_by_direct_absorption_percent": 0.0}, "structure": {"cell": {"a": 5.04, "b": 6.481, "c": 8.954, "alpha": 73.26, "beta": 91.04, "gamma": 74.15}, "sites": [["Zn", "1a", 0, 0, 0], ["H", "2i", 0.1604, 0.1773, 0.209], ["H", "2i", 0.1853, 0.5916, 0.0847], ["H", "2i", 0.3138, 0.6596, 0.9277], ["H", "2i", 0.4225, -0.0049, 0.1815], ["C", "2i", 0.1843, 0.3673, 0.7638], ["C", "2i", 0.3421, 0.438, 0.6265], ["C", "2i", 0.3838, 0.3272, 0.513], ["C", "2i", 0.4593, 0.6134, 0.6087], ["O", "2i", 0.0204, 0.5201, 0.8052], ["O", "2i", 0.2283, 0.1586, 0.8269], ["O", "2i", 0.2207, 0.0366, 0.1837], ["O", "2i", 0.2927, 0.6925, 0.0263], ["F", "2i", 0.2669, 0.165, 0.5168], ["F", "2i", 0.4297, 0.7276, 0.7135]], "relaxed_in": "r²SCAN+rVV10", "starting_structure": "a measured one from the Crystallography Open Database"}, "ground_state": {"method": "r²SCAN+rVV10", "program": "dft", "energy_above_hull_meV_per_atom": 202, "magnetic_order": "none"}, "notes_on_the_results": {"notes": ["Every transition is moved up by 0.92 eV, which makes the least direct gap 4.45 eV, as in HSE06. That is also its band gap.", "The transition across r²SCAN+rVV10's least direct gap, at the zone-boundary point k = (0.5, 0.5, 0), is weak: its Kane energy 2|p|²/m is 0.47 eV, as a mean over polarisations. The first transition at that point whose mean Kane energy is 1 eV or more lies 0.38 eV higher. But absorption is strong just above that gap, so the transition across the least direct gap doesn't describe the edge.", "Some polarisation reaches 1 per μm at 4.45 eV, and at 5.15 eV all of them do, a spread of 0.70 eV. The first polarisation lies at 37° from c and the last at 16° from b, 22° apart.", "Up to 11 eV, the mean ε₂, smoothed, has 5 peaks, of which the lowest in energy and the most prominent are 3.0 at 5.0 eV, 2.8 at 6.0 eV, 2.1 at 7.8 eV and 1.4 at 8.8 eV.", "The onsets share the error of HSE06's gap. In our tests on crystals other than halides to which it gave 4 to 6 eV, HSE06 missed 14 measured band gaps by 0.4 eV on average, nearly always too narrow, and 28 edges of absorption by as much, either way.", "The remaining notes are on the crystal's structure and ground state.", "Its volume ends 8% smaller than in the measured structure from which it began. The calculation leaves out thermal and zero-point expansion."]}, "run_times": {"this_property": ["HSE06 single point with band energies (29 atoms, 24 k-points, bands at 4 k-points): 16 s on 16 vCPUs (AMD EPYC).", "r²SCAN+rVV10 single point with independent-particle optics, 2 runs (29 atoms, 72 k-points): 18 s (1 k-point for the optics, 44 empty bands) and 4.2 min (68 empty bands) on 16 vCPUs (AMD EPYC).", "Together these used 77 vCPU-minutes."]}}